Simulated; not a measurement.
{"formula": "Zr2Ni", "space_group": "I4/mcm", "property": "sound speeds, the Debye temperature, and rough estimates of the thermal conductivity", "method": {"name": "Christoffel's equation for sound, starting from the crystal as relaxed in PBE", "program": "dft", "run_in": "PBE", "by_quantity": ["Debye temperature, longitudinal speed of sound, transverse speed of sound: PBE, from the elastic constants"], "in_general": "The elastic constants, from strained cells in the ground state's own method, give the speeds and the Debye temperature. Cahill's model gives the conductivity of a glass, and Slack's formula a rough one for the crystal, with no scattering calculated and the anharmonicity guessed from Poisson's ratio. In our test on 51 measured crystals, with r²SCAN's elastic constants, Slack's was typically off by a factor of 2.6, either way. The ground state's own program gives the stresses. Our own scripts fit the elastic constants to them, and apply the published formulas."}, "structure": {"cell": {"a": 6.505, "c": 5.235}, "sites": [["Zr", "8h", 0.1633, 0.6633, 0], ["Ni", "4a", 0, 0, 0.25]], "relaxed_in": "PBE", "starting_structure": "a measured one from the Crystallography Open Database"}, "values": {"longitudinal_sound_speed_of_a_polycrystal_in_km/s": 4.49, "shear_sound_speed_of_a_polycrystal_in_km/s": 1.65, "Debye_mean_of_the_sound_speeds_in_km/s": 1.83, "highest_sound_speed_in_any_direction_in_km/s": 4.71, "lowest_sound_speed_in_any_direction_in_km/s": 1.01, "acoustic_impedance_of_a_polycrystal_in_MRayl": 32.5, "Debye_temperature_from_the_elastic_constants_in_K": 206, "least_lattice_thermal_conductivity_at_300_K_by_Cahill's_model_in_W/(m_K)": 0.58, "lattice_thermal_conductivity_at_300_K_by_Slack's_formula_in_W/(m_K)": null}, "notes_on_the_results": {"notes": ["Sound, from the elastic constants by the DFT code's PBE: in a polycrystal 4.49 km/s lengthwise and 1.65 in shear, from a bulk modulus of 120 GPa, a shear modulus of 19.7 GPa and a density of 7.23 g/cm³. Its acoustic impedance is 32.5 MRayl.", "The three waves' speeds in km/s are 4.71, 1.80 and 1.01 along a; 4.69, 1.80 and 1.80 along c. Over all directions they range from 1.01 to 4.71.", "Debye temperature: 206 K, from a mean speed of 1.83 km/s, which is over the single crystal's directions and weights the slowest waves most.", "Cahill's model gives 0.58 W/(m K) at 300 K for the conductivity that its lattice would have as a glass, which is roughly the least that it could have.", "In PBE it is a metal, whose electrons carry and scatter heat, so Slack's estimate is left out."]}, "run_times": {"this_calculation": ["PBE relaxation in a fixed cell for the elastic constants, 4 runs (6 atoms, 13×13×13 k-mesh): from 34 s to 1.7 min (both of those: 5 steps) on 16 vCPUs (Intel Xeon), summing to 4.1 min."]}}